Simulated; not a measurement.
{"formula": "FeCH3PO3·H2O", "space_group": "P2_1", "property": "piezoelectric response", "method": {"name": "r²SCAN+rVV10, from the Berry phases and stresses of strained cells, the Born charges and the vibrations at Γ, at 0 K, with those charges from Berry phases, and with the electronic permittivity in HSE06, in its magnetic order and averaged over that order's domains", "program": "dft", "known_error": "In our tests of r²SCAN on three crystals like wurtzite, d₃₃ was 2 to 20% from the measured one, and a soft crystal's coefficients, or those whose electrons' and atoms' parts largely cancel, can be much further off; none of those tests was on a magnet."}, "notes": ["Perturbation theory here doesn't take r²SCAN with spin, so the electronic permittivity, on which k² and g rest in part, is HSE06's. In our tests HSE06's electronic permittivity was 5% below the measured one in MnO, and 7 to 25% below PBEsol+U's in four oxides. The H nuclei's zero-point motion is left out, and can change the response greatly where a hydrogen bond is short or a group of atoms turns easily.", "The coefficients are the independent ones of one structural domain, in Voigt's notation, with x along a and y in the plane of a and b. e is for a held strain, and d for a free crystal. Both change sign in the inverted crystal.", "The remaining notes are on the crystal's structure and ground state.", "Without a U, the gap in r²SCAN+rVV10 of a compound with moments on an open d shell can be several times too narrow.", "r²SCAN+rVV10 can choose the wrong magnetic order, or give one to a crystal that really has none."], "caution": "Some of these results are doubtful; see the notes after them.", "values": {"largest_longitudinal_e_C_per_m2": null, "largest_longitudinal_d_pC_per_N": null, "largest_shear_d_pC_per_N": null, "size_of_hydrostatic_d_pC_per_N": null, "largest_longitudinal_g_mV_m_per_N": null, "largest_thickness_coupling_k2_percent": null, "largest_shear_thickness_coupling_k2_percent": null, "largest_clamped_film_e31f_C_per_m2": null, "largest_harvesting_figure_GPa": null, "e_C_per_m2": null, "d_pC_per_N": null}, "structure": {"cell": {"a": 5.662, "b": 4.751, "c": 8.596, "beta": 90.47}, "sites": [["Fe", "2a", 0.2458, 0, 0.4737], ["H", "2a", 0.0804, 0.4263, 0.9465], ["H", "2a", 0.0866, 0.3939, 0.2861], ["H", "2a", 0.2536, 0.1203, 0.9115], ["H", "2a", 0.3571, 0.4511, 0.2976], ["H", "2a", 0.3925, 0.444, 0.9623], ["C", "2a", 0.2458, 0.3485, 0.8986], ["P", "2a", 0.2614, 0.4364, 0.697], ["O", "2a", 0.0533, 0.287, 0.6106], ["O", "2a", 0.2401, 0.3025, 0.2835], ["O", "2a", 0.2543, 0.7526, 0.6782], ["O", "2a", 0.4868, 0.2978, 0.6288]], "relaxed_in": "r²SCAN+rVV10", "starting_structure": "a calculated one from the Materials Project"}, "ground_state": {"method": "r²SCAN+rVV10", "program": "dft", "energy_above_hull_meV_per_atom": 44, "magnetic_order": "antiferromagnetic"}, "notes_on_the_results": {"notes": ["The numbers that follow are only as calculated, and are too unsure to count as results. A small error in the forces would change the coefficients e by more than a quarter, through several vibrations together.", "Piezoelectric stress coefficients, with x along a and y in the plane of a and b: e₁₄ = −0.01, e₁₆ = 0.17, e₂₁ = −0.33, e₂₂ = −0.10, e₂₃ = −0.04, e₂₅ = 0.01, e₃₄ = 0.00 and e₃₆ = 0.01 C/m². Strain coefficients, for a free crystal, as calculated but too unsure to count: d₁₄ = −5.4, d₁₆ = 21.7, d₂₁ = −3.8, d₂₂ = −0.2, d₂₃ = −0.5, d₂₅ = 1.5, d₃₄ = −0.1 and d₃₆ = 1.8 pC/N.", "Elastic constants, with the atoms free and no field: C₁₁ = 83.9, C₁₂ = 21.5, C₁₃ = 7.3, C₂₂ = 69.8, C₂₃ = 7.2, C₃₃ = 24.8, C₄₄ = 6.2, C₅₅ = 5.6, C₆₆ = 8.1, C₁₅ = −0.6, C₂₅ = −1.5, C₃₅ = −1.3 and C₄₆ = 0.9 GPa.", "The longitudinal e is largest in size along b, at −0.10 C/m². Of that, −0.24 comes from the electrons with the atoms held, and +0.14 from the atoms' shifts, to which the vibration at 1095 cm⁻¹ (59% O and 39% P, by kinetic energy) gives +0.50.", "A plate's most nearly longitudinal thickness vibration has a coupling k² of up to 0.3%, with the plate's normal along b. Along it, the static permittivity with the cell held is 5.4, and the stiffness against stretching is 70 GPa. A shear thickness vibration's k² is too unsure to count as a result, since a small error in the forces would change it by more than a quarter.", "In a film that its substrate holds in the plane, the transverse coefficient e₃₁,f, which is the charge on its faces for a stretch in the plane, is up to 0.30 C/m² in size, with the film's normal along b. With that normal, e₃₁,f is −0.30 C/m² for a stretch along (x, y, z) = (1.00, 0.00, −0.03), against −0.03 for one across that. Of the −0.30, +0.20 comes from the electrons with the atoms held, and −0.50 from the atoms' shifts, to which the vibration at 1095 cm⁻¹ (59% O and 39% P, by kinetic energy) gives −0.26. The harvesting figure e₃₁,f²/ε is up to 1.9 GPa, with the normal along b, where the film's relative permittivity is 5.4.", "The strain coefficients d are too unsure to count one by one, since together they would change by more than a quarter with C₁₁, C₂₂, … C₆₆ each 1 GPa stiffer and the vibrations stiffer by their likely error. Most of that change comes from the vibrations, the lowest of which is at 88 cm⁻¹. So stiffened, the largest longitudinal d would be 1.7 pC/N, a plate's largest voltage coefficient g would be 34.7 mV m/N and the largest shear coefficient would be 8.1 pC/N. The hydrostatic coefficient, which is the polarisation that an equal pressure on all sides gives, is less sensitive, and is 4.4 pC/N in size. For a field along the polar axis, in whichever sense gives the larger result, the least of the three principal strain coefficients is 0.2 pC/N. That is no further from zero than its error of 0.8 pC/N, so its sign isn't settled.", "Those oversensitive figures came out as follows: the shear k² 6.4%, the largest longitudinal d 6.9 pC/N, a plate's largest g 127.7 mV m/N and the largest shear coefficient 21.9 pC/N.", "A comparison in PBEsol, with a U of 3.5 eV on Fe, without dispersion forces, on the crystal relaxed again, gave no result. The electrons, or their response, did not reach self-consistency. That relaxation, and any run in PBEsol with phonons or Berry phases, count in this record's times, but not in its values.", "The remaining notes are on the crystal's structure and ground state.", "The crystal's relaxation began in space group Pc with 24 atoms in the primitive cell, and didn't keep that symmetry."]}, "run_times": {"this_property": ["r²SCAN+rVV10 finite-difference Γ-point phonons with their ground state (24 atoms, 96 k-points, spin-polarised): 1.9 h on 16 vCPUs (Intel Xeon).", "r²SCAN+rVV10 single point with Berry-phase polarisation, 158 runs (24 atoms, spin-polarised): from 39 s to 2.1 min (both of those: 280 k-points) on 16 vCPUs, summing to 3.2 h.", "HSE06 single point (24 atoms, 36 k-points, spin-polarised): 2.6 min on 16 vCPUs (Intel Xeon).", "HSE06 DFPT permittivity and Born charges with their ground state (24 atoms, 36 k-points, further k-points of its own for the field's response, spin-polarised): 9.3 min on 32 vCPUs (Intel Xeon).", "PBEsol+U single point, 3 runs (spin-polarised): from 17 s (48 atoms, 20 k-points) to 28 s (24 atoms, 150 k-points) on 16 vCPUs (AMD EPYC), summing to 63 s.", "PBEsol+U search for the lowest filling of the orbitals (48 atoms, 6 k-points, spin-polarised, light settings): 83 s on 4 vCPUs (AMD EPYC).", "PBEsol+U relaxation, 3 runs (48 atoms, spin-polarised): from 27 s (20 k-points, 2 steps) to 3.1 min (20 k-points, 21 steps) on 16 vCPUs (AMD EPYC), summing to 5.0 min.", "PBEsol+U single point with band energies, 2 runs (24 atoms, 150 k-points, spin-polarised): 25 s (bands at 7 k-points) and 52 s (bands at 143 k-points) on 16 vCPUs (AMD EPYC).", "PBEsol+U DFPT Γ-point phonons, permittivity and Born charges with their ground state, with its SCF unconverged, 2 runs (24 atoms, 40 k-points, spin-polarised): 54 min to 1.9 h each on 16 vCPUs (Intel Xeon).", "Together these used 133 vCPU-hours."]}}